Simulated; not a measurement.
{"formula": "Ga2Se3", "space_group": "Cc", "property": "the gap in a hybrid whose exact exchange follows the crystal's screening at every distance", "method": {"name": "a range-separated dielectric-dependent hybrid, starting from the crystal as relaxed in r²SCAN", "program": "dft", "run_in": "DD-RSH-CAM with spin–orbit coupling", "in_general": "DD-RSH-CAM (Chen et al., 2018, Phys. Rev. Materials 2, 073803) has full exact exchange at short range, and at long range a share 1/ε∞, by r²SCAN. Elements beyond Ni bring spin–orbit coupling, except beside some lanthanides. Zero-point motion is omitted. On 37 semiconductors without O or Cu, at measured cells, its mean error was 0.16 eV, and plain HSE06's 0.22. Many oxides' gaps are 0.5 to 1 eV too wide. The DFT code gives the permittivity, the screening and the levels. Our own scripts fit the range, and find the band edges, taking levels between the k-mesh's points from a like hybrid of shorter range."}, "notes": ["The DFT code calculated the crystal as relaxed in r²SCAN, with no atom moved, and made its orbitals self-consistent in the dielectric-dependent hybrid DD-RSH-CAM. Here its share of exact exchange falls from 100% at short range to 14.4% at long range, and the rest is PBE's. The share is half way down when two electrons are 0.40 Å apart."], "values": {"band_gap_by_DD-RSH-CAM_in_eV": 2.46, "excess_of_the_least_direct_gap_over_the_band_gap_by_DD-RSH-CAM_in_eV": 0, "electronic_permittivity_by_r²SCAN": 6.94, "inverse_range_of_the_screening_in_Å⁻¹": 1.19}, "structure": {"cell": {"a": 6.727, "b": 11.829, "c": 6.696, "beta": 108.6}, "sites": [["Ga", "4a", 0, 0.085, 0], ["Ga", "4a", 0.032, 0.2514, 0.5036], ["Se", "4a", 0.1342, 0.4146, 0.3631], ["Se", "4a", 0.145, 0.2565, 0.8898], ["Se", "4a", 0.1617, 0.0782, 0.3849]], "relaxed_in": "r²SCAN", "starting_structure": "a measured one from the Crystallography Open Database"}, "notes_on_the_results": {"notes": ["The share at long range is the inverse of the electronic permittivity, which by perturbation theory in r²SCAN is 6.94, the mean of the principal values 6.78, 6.81 and 7.22.", "The inverse range, μ = 1.19 Å⁻¹, is fitted to the screening, as calculated at 1044 wavevectors in the random-phase approximation on r²SCAN's bands.", "Band gap in DD-RSH-CAM, with spin–orbit coupling: 2.46 eV, direct, at Γ. Without the coupling the band gap is 2.52 eV. The change that the coupling makes was found on a coarser k-mesh."]}, "run_times": {"this_calculation": ["r²SCAN DFPT permittivity and Born charges with their ground state (10 atoms, 4×4×4 k-mesh, 6×6×6 k-mesh for the density and further k-points of its own for the field's response): 11 min on 4 vCPUs (Intel Xeon Platinum 8175M).", "RPA@r²SCAN dielectric matrix at one q-point with its ground state (10 atoms, 3 k-points, 1,053 empty bands, 150 eV screening cutoff): 19 s on 16 vCPUs (AMD EPYC).", "DD-RSH-CAM single point, 2 runs (10 atoms): 90 s (3×3×3 k-mesh) and 92 s (36 k-points) on 16 vCPUs (AMD EPYC).", "DD-RSH-CAM's screened stand-in single point with band energies, 2 runs (10 atoms): 55 s (3×3×3 k-mesh, bands at 5 k-points) and 69 s (36 k-points, bands at 3 k-points) on 16 vCPUs (AMD EPYC).", "r²SCAN+SOC single point with band energies (10 atoms, 3×3×3 k-mesh, with a search for the band edges over many further k-points): 47 s on 16 vCPUs (AMD EPYC).", "DD-RSH-CAM+SOC single point (10 atoms, 3×3×3 k-mesh): 8.8 min on 16 vCPUs (AMD EPYC).", "DD-RSH-CAM's screened stand-in+SOC single point with band energies (10 atoms, 3×3×3 k-mesh, bands at 1 k-point): 2.8 min on 32 vCPUs (AMD EPYC).", "Together these used 6.2 vCPU-hours."]}}